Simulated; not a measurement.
{"formula": "BaRhIn2", "space_group": "Cmcm", "property": "relaxed structure and formation energy", "method": {"name": "r²SCAN", "program": "dft", "known_error": "On alloys and other crystals with few anions or none in our tests, it missed measured formation enthalpies by 0.05 eV per atom and volumes by 1.5% on average."}, "notes": ["A learned potential took the relaxation's first steps, and DFT finished it. No distortion of lower symmetry was looked for, except any that an order of spins or orbitals brings, so the crystal may be unstable against one.", "The hull is built from a list of measured and predicted phases of these elements, in the same method. Most of those were relaxed by a learned potential and then loosely by DFT, which in a few left the potential's cell as it was.", "In our tests the cohesive energies of 22 transition metals missed by 0.4 eV per atom on average, and a compound carries its elements' errors in proportion.", "The states at the Fermi level are averaged over about 0.1 eV.", "The formation energy is relative to bcc Ba, fcc Rh and tetragonal In.", "Our list of phases has no other structure of this formula, so none was compared."], "values": {"formation_energy_eV_per_atom": -0.591, "energy_above_hull_meV_per_atom": 0, "cohesive_energy_eV_per_atom": 3.66, "band_gap_eV": 0.0, "states_at_fermi_level_per_eV_per_atom": 0.45, "unenhanced_sommerfeld_coefficient_mJ_per_K2_per_mol_of_atoms": 1.06, "density_g_per_cm3": 7.45, "volume_Å3_per_atom": 26.2, "magnetic_order": "none", "dimensions_of_bonding": 3, "is_polar": false, "nearest_neighbours_Å": {"Rh–In": 2.79, "Ba–Rh": 3.04}, "neighbours": {"Ba": "3 Rh (1 at 3.04 and 2 at 3.56 Å) and 10 In (4 at 3.61, 2 at 3.63 and 4 at 3.72 Å)", "Rh": "6 In (2 at 2.79 and 4 at 2.80 Å) and 3 Ba (1 at 3.04 and 2 at 3.56 Å)", "In": "3 Rh (1 at 2.79 and 2 at 2.80 Å), 3 In (2 at 3.08 and 1 at 3.11 Å) and 5 Ba (2 at 3.61, 1 at 3.63 and 2 at 3.72 Å)"}, "lowest_mixture_of_other_formulas": [{"formula": "BaRh2In3", "space_group": "Cmcm", "share_of_atoms": 0.375, "formation_energy_eV_per_atom": -0.563, "structure_is_from": "Alexandria"}, {"formula": "Ba3Rh4In4", "space_group": "I-43m", "share_of_atoms": 0.344, "formation_energy_eV_per_atom": -0.53, "structure_is_from": "OQMD"}, {"formula": "BaIn2", "space_group": "Imma", "share_of_atoms": 0.281, "formation_energy_eV_per_atom": -0.655, "structure_is_from": "the Materials Project"}], "energy_above_that_mixture_meV_per_atom": -13}, "structure": {"cell": {"a": 4.532, "b": 11.576, "c": 7.99}, "sites": [["Ba", "4c", 0, 0.0486, 0.25], ["Rh", "4c", 0, 0.7856, 0.25], ["In", "8f", 0, 0.3316, 0.0556]], "relaxed_in": "r²SCAN", "before_relaxation": {"source": "a calculated one from the Materials Project", "space_group": "Cmcm", "cell": {"a": 4.51, "b": 11.826, "c": 8.013}, "sites": [["Ba", "4c", 0, 0.0487, 0.25], ["Rh", "4c", 0, 0.7833, 0.25], ["In", "8f", 0, 0.3296, 0.0561]]}}, "notes_on_the_results": {"notes": ["The relaxed crystal is itself among the listed phases, one from the Materials Project, and the Materials Project or the COD lists a sample in its space group.", "No lower state came from starting with parallel or opposed spins."]}, "run_times": {"relaxation_and_ground_state": ["r²SCAN single point, 7 runs (8 atoms): from 10 s (162 k-points, light settings) to 99 s (162 k-points, spin-polarised, light settings) on 4 vCPUs (Intel Xeon), summing to 4.4 min.", "r²SCAN single point, 4 runs (16 atoms, 96 k-points, spin-polarised, light settings): 32 to 52 s each on 16 vCPUs (AMD EPYC), summing to 2.7 min.", "r²SCAN relaxation (8 atoms, 240 k-points, 6 steps): 18 s on 16 vCPUs (AMD EPYC).", "r²SCAN single point with band energies (8 atoms, 240 k-points, bands at 172 k-points): 14 s on 16 vCPUs (AMD EPYC).", "Together these used 69 vCPU-minutes."]}}